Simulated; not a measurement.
{"formula": "Li2Tl2PuSe4", "space_group": "C2/m", "property": "relaxed structure and formation energy", "method": {"name": "r²SCAN+rVV10", "program": "dft", "known_error": "On compounds of Pa to Cm in our tests, with or without rVV10, it missed over 50 measured formation enthalpies by 0.07 to 0.08 eV per atom and 147 volumes by 2.2% on average."}, "notes": ["A learned potential took the relaxation's first steps, and DFT finished it. No distortion of lower symmetry was looked for, except any that an order of spins or orbitals brings, so the crystal may be unstable against one.", "The values with spin–orbit coupling rest on a further run, with no atom moved and the spins started along c. All the others leave it out. With Pa to Cm we haven't tested the coupling's effect on the formation energy against measurement, and it can differ much between functionals and between programs.", "The hull is built from a list of measured and predicted phases of these elements, in the same method. Most of those were relaxed by a learned potential and then loosely by DFT, which in a few left the potential's cell as it was.", "In our tests the cohesive energies of Th to Cm missed by up to 1 eV per atom.", "Without spin–orbit coupling, which lowers free atoms of Tl, Pb, Bi and Po, the cohesive energy is too high.", "The density takes Pu's mass number as 244.", "A label such as Se1 counts that element's sites, in the structure's order.", "The formation energy is relative to bcc Li, hcp Tl, distorted δ-Pu (not its usual form, antiferromagnetic in r²SCAN+rVV10, unlike the real metal) and trigonal Se.", "Our list of phases has no other structure of this formula, so none was compared.", "A partly filled 5f shell has several states in r²SCAN, and a calculation can end in one that is up to 0.1 eV per atom above the lowest, with another gap and another ranking of the magnetic orders.", "The moments on plutonium are the spins alone, without the orbital moment, which opposes the spin and is usually as large or larger. The real moments on plutonium, and their order, may be quite different, or they may vanish. With five 5f electrons plutonium's real moment is about 1 μB at most, and with six it is zero, so a larger spin here doesn't mean a larger real moment.", "Plutonium has no stable isotope, so this crystal is radioactive.", "r²SCAN+rVV10 can choose the wrong magnetic order, or give one to a crystal that really has none."], "caution": "Some of these results are doubtful; see the notes after them.", "structure": {"cell": {"a": 15.254, "b": 4.227, "c": 7.594, "beta": 111.04}, "sites": [["Li", "4i", 0.3175, 0, 0.0119], ["Tl", "4i", 0.1382, 0, 0.56], ["Pu", "2a", 0, 0, 0], ["Se", "4i", 0.1981, 0, 0.182], ["Se", "4i", 0.4856, 0, 0.2379]], "relaxed_in": "r²SCAN+rVV10", "before_relaxation": {"source": "a calculated one from the Alexandria database", "space_group": "C2/m", "cell": {"a": 15.364, "b": 4.27, "c": 7.689, "beta": 110.71}, "sites": [["Li", "4i", 0.3176, 0, 0.0096], ["Tl", "4i", 0.14, 0, 0.5644], ["Pu", "2a", 0, 0, 0], ["Se", "4i", 0.1977, 0, 0.1807], ["Se", "4i", 0.4861, 0, 0.2329]]}}, "values": {"formation_energy_eV_per_atom": -1.154, "energy_above_hull_meV_per_atom": 28, "cohesive_energy_eV_per_atom": 3.65, "band_gap_eV": 0.39, "gap_is_direct": false, "least_direct_gap_eV": 0.6, "density_g_per_cm3": 7.14, "volume_Å3_per_atom": 25.39, "magnetic_order": "antiferromagnetic", "kind_of_order_is_decided_in_this_method": true, "net_moment_μB_per_formula_unit": 0.0, "formation_energy_with_spin_orbit_eV_per_atom": -1.128, "band_gap_with_spin_orbit_eV": 0.36, "dimensions_of_bonding": 3, "is_polar": false, "nearest_neighbours_Å": {"Li–Se": 2.52, "Pu–Se": 2.84, "Tl–Se": 3.31}, "neighbours": {"Li": "4 Se (1 at 2.52, 2 at 2.54 and 1 at 2.58 Å), 2 Li at 2.91 Å, 2 Pu at 3.52 Å and 1 Tl at 3.54 Å [LiSe₄ tetrahedron, angles 105 to 113°]", "Tl": "7 Se at 3.31 to 3.53 Å and 1 Li at 3.54 Å", "Pu": "6 Se at 2.84 Å [PuSe₆ octahedron, angles 84 to 96°]", "Se1": "3 Li (2 at 2.54 and 1 at 2.58 Å), 1 Pu at 2.84 Å and 3 Tl (1 at 3.31 and 2 at 3.32 Å)", "Se2": "1 Li at 2.52 Å, 2 Pu at 2.84 Å and 4 Tl (2 at 3.43 and 2 at 3.53 Å)"}, "shortest_distances_of_other_pairs_Å": {"Tl–Tl": 3.98}, "lowest_mixture_of_other_formulas": [{"formula": "Tl4PuSe4", "space_group": "C2/m", "share_of_atoms": 0.5, "formation_energy_eV_per_atom": -0.864, "structure_is_from": "Alexandria"}, {"formula": "Li2Se", "space_group": "Fm-3m", "share_of_atoms": 0.333, "formation_energy_eV_per_atom": -1.42, "structure_is_from": "the Materials Project"}, {"formula": "PuSe2", "space_group": "P2_1/c", "share_of_atoms": 0.167, "formation_energy_eV_per_atom": -1.658, "structure_is_by_analogy": true}], "energy_above_that_mixture_meV_per_atom": 28}, "notes_on_the_results": {"notes": ["Through its 4 Se, Li shares edges with 2 Li, 3 Tl and 2 Pu, and corners with 2 Li (Li–Se–Li 113°), 7 Tl and 1 Pu. Through its 7 Se, Tl shares faces with 3 Tl and 1 Pu, edges with 3 Li, 4 Tl and 1 Pu, and corners with 7 Li and 6 Pu. Through its 6 Se, Pu shares faces with 2 Tl, edges with 4 Li, 2 Tl and 2 Pu, and corners with 2 Li and 12 Tl.", "In its magnetic order, a distortion strains the crystal by up to 0.3%, which is averaged out in the structure that is given.", "Its gap is called direct or indirect in the zone of the magnetic cell, which is twice as large as the crystal's primitive cell and folds its bands. r²SCAN puts the filled 5f levels of plutonium too high and the empty ones too low, so the real gap may be much wider than r²SCAN's.", "Spin–orbit coupling changes the gap by at most a third, and on average narrows the direct gaps by under a third of the least one, so the bands are taken not to be inverted by it."]}, "run_times": {"relaxation_and_ground_state": ["The learned potential PET-OMat, first guess at the structure, which DFT may not use (9 atoms): 6 s on 4 vCPUs (AMD EPYC).", "r²SCAN+rVV10 single point (9 atoms, 48 k-points, spin-polarised): 9.3 min on 4 vCPUs (Intel Xeon).", "r²SCAN+rVV10 single point, 11 runs (spin-polarised, light settings): from 64 s (9 atoms, 192 k-points) to 23 min (18 atoms, 120 k-points) on 16 vCPUs, summing to 67 min.", "r²SCAN+rVV10 relaxation, 3 runs (spin-polarised): from 6.3 min (9 atoms, 432 k-points, 4 steps) to 8.4 min (18 atoms, 100 k-points, 2 steps) on 16 vCPUs (Intel Xeon), summing to 23 min.", "r²SCAN+rVV10 relaxation, 3 runs (18 atoms, spin-polarised): from 29 min to 32 min (both of those: 48 k-points, 11 steps) on 32 vCPUs (Intel Xeon), summing to 91 min.", "r²SCAN+rVV10 relaxation, with its SCF unconverged, 3 runs (18 atoms, spin-polarised): from 4.5 min (48 k-points) to 12 min (100 k-points, 2 steps) on 16 vCPUs (Intel Xeon), summing to 22 min.", "r²SCAN+rVV10 single point with band energies, 5 runs (18 atoms, spin-polarised): from 77 s (100 k-points, bands at 38 k-points) to 14 min (100 k-points, bands at 156 k-points) on 16 vCPUs, summing to 24 min.", "r²SCAN+rVV10+SOC single point with band energies, 2 runs (18 atoms, 36 k-points): 39 min (bands at 13 k-points) and 92 min (with a search for the band edges over many further k-points) on 16 vCPUs (Intel Xeon).", "Together these used 120 vCPU-hours."]}}